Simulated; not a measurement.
{"formula": "Cs3FeO3", "space_group": "P2_1/c", "property": "magnetic ground state among collinear orders", "method": {"name": "r²SCAN+U (U = 2.5 eV on Fe)", "program": "dft", "known_error": "On oxides and halides with a U in our tests, it told rightly whether a magnet has a net moment or is an antiferromagnet in 158 of 184, missed measured ordered moments by 0.3 μB on average, and gave an order to 10 of 11 that really have none. Its competing phases and elements may have used one too. Put on one zero, their energies agreed within 0.13 meV per atom in nine of ten, but about one magnetic run in fifty ended in another state."}, "notes": ["The moments are spins alone, and a site's is that within a sphere whose radius is about 0.4 of its atom's shortest bond.", "A label such as O2 counts that element's sites, in the structure's order.", "In our tests on oxides, the gap in r²SCAN with a U missed measured ones by 0.5 eV on average, and was about as often too wide as too narrow."], "caution": "Some of these results are doubtful; see the notes after them.", "values": {"magnetic_order": "antiferromagnetic", "kind_of_order_is_decided_in_this_method": true, "net_moment_μB_per_formula_unit": 0.0, "site_moments_μB": {"Fe": [3.67, -3.67], "O2": [0.2, -0.2], "O3": [0.21, -0.21]}, "list_of_orders": [{"order": "the ground state's order (spins opposed in all of the Fe–Fe pairs at 2.82 Å, all at 6.01 Å, all at 6.40 Å and none at 6.85 Å)", "energy_meV_per_magnetic_atom": -35}, {"order": "spins opposed in all of the Fe–Fe pairs at 2.82 Å, all at 6.01 Å, none at 6.40 Å and half at 6.85 Å", "energy_meV_per_magnetic_atom": -35}, {"order": "spins opposed in all of the Fe–Fe pairs at 2.82 Å, all at 6.01 Å, all at 6.40 Å and all at 6.85 Å", "energy_meV_per_magnetic_atom": -35}, {"order": "spins opposed in all of the Fe–Fe pairs at 2.82 Å, none at 6.01 Å, none at 6.40 Å and all at 6.85 Å", "energy_meV_per_magnetic_atom": -35}, {"order": "parallel spins", "energy_meV_per_magnetic_atom": 0}]}, "structure": {"cell": {"a": 7.324, "b": 12.147, "c": 7.795, "beta": 105.61}, "sites": [["Cs", "4e", 0.0276, 0.2459, 0.3909], ["Cs", "4e", 0.334, 0.0082, 0.6312], ["Cs", "4e", 0.4475, 0.7072, 0.5013], ["Fe", "4e", 0.1584, 0.0103, 0.1433], ["O", "4e", 0.1142, 0.5318, 0.3924], ["O", "4e", 0.2613, 0.6073, 0.7924], ["O", "4e", 0.2982, 0.1382, 0.2168]], "relaxed_in": "r²SCAN+U (U = 2.5 eV on Fe)", "starting_structure": "a calculated one from the Materials Project"}, "ground_state": {"method": "r²SCAN+U", "program": "dft", "energy_above_hull_meV_per_atom": 0}, "notes_on_the_results": {"notes": ["By their coarse meshes of k-points, the list's energies can be several meV off.", "Spins are opposed in all of the Fe–Fe pairs at 2.77 Å. The spins form alternating (101) layers, 2.3 Å apart.", "This is the lowest state found from 14 collinear starts. The list's distances and energies, per Fe, are from rougher runs with fewer k-points, on the structure relaxed from parallel spins. With the two compared states relaxed and with the full k-points, this state lies 40 meV per Fe below parallel spins. The list leaves out further states, from −35 up."]}}